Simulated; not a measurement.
{"series": "Responses to fields and strains: Wurtzites with 2 C on anion sites and 2 O on anion sites, in a cell of 48 formula units, stress-free", "what_changes": "the host", "about": "These values are gathered from the members' own records, and the series may have further members that aren't given here. A pair of members is compared in the methods that have both. The methods disagree on it if two put it in opposite orders, each by more than any stated margin, and it's otherwise too close to tell if one is within that margin. Signs are counted likewise. A percentage is null where the mean size is within the margin. Agreement between methods doesn't show that they're right.", "quantities": [{"quantity": "the wurtzite phase's static permittivity along c", "methods_and_checks": ["DFT, for one domain at 0 K, from structures that the learned potential PET-MAD proposed. Each functional has its own relaxations. Against measurements, the static permittivity of stress-free cells in r²SCAN+rVV10 had errors of −35 to +15% (9 values) in AlN and its alloys."], "members": [{"member": "AlN", "r²SCAN+rVV10": 9.6, "r²SCAN": 9.62, "PBEsol": 10.3, "LDA": 10.01, "HSE06": 9.61}, {"member": "Al0.75Sc0.25N", "r²SCAN+rVV10": 14.07, "r²SCAN": 14.13, "PBEsol": 15.2, "LDA": 14.96, "HSE06": 14.03}, {"member": "Al0.67Sc0.33N", "r²SCAN+rVV10": 14.1, "r²SCAN": 14.09, "PBEsol": 15.25, "LDA": 15.05, "HSE06": 13.94}], "agreement": {"margin": 0.05, "all methods": {"on_each_member's_sign": {"agree": 3, "disagree": 0}, "on_each_pair's_order": {"agree": 2, "disagree": 1}}, "r²SCAN against r²SCAN+rVV10": {"on_each_member's_sign": {"agree": 3, "disagree": 0}, "on_each_pair's_order": {"agree": 2, "disagree": 0, "too_close_to_tell": 1}, "mean_difference": 0.0233, "mean_absolute_difference_as_percent_of_the_mean_size": 0.2, "mean_absolute_difference_in_changes_between_members_as_percent_of_their_mean_size": 1.6}, "PBEsol against r²SCAN+rVV10": {"on_each_member's_sign": {"agree": 3, "disagree": 0}, "on_each_pair's_order": {"agree": 2, "disagree": 0, "too_close_to_tell": 1}, "mean_difference": 0.993, "mean_absolute_difference_as_percent_of_the_mean_size": 7.9, "mean_absolute_difference_in_changes_between_members_as_percent_of_their_mean_size": 10.0}, "LDA against r²SCAN+rVV10": {"on_each_member's_sign": {"agree": 3, "disagree": 0}, "on_each_pair's_order": {"agree": 2, "disagree": 0, "too_close_to_tell": 1}, "mean_difference": 0.75, "mean_absolute_difference_as_percent_of_the_mean_size": 6.0, "mean_absolute_difference_in_changes_between_members_as_percent_of_their_mean_size": 12.0}, "HSE06 against r²SCAN+rVV10": {"on_each_member's_sign": {"agree": 3, "disagree": 0}, "on_each_pair's_order": {"agree": 2, "disagree": 0, "too_close_to_tell": 1}, "mean_difference": -0.0633, "mean_absolute_difference_as_percent_of_the_mean_size": 0.6, "mean_absolute_difference_in_changes_between_members_as_percent_of_their_mean_size": 3.8}}}, {"quantity": "the wurtzite phase's e33, in C/m²", "methods_and_checks": ["DFT, for one domain at 0 K, from structures that the learned potential PET-MAD proposed. Each functional has its own relaxations. Against measurements, the constants e of stress-free cells in r²SCAN+rVV10 had errors of −13 to +24% (14 values) in AlN and its alloys."], "members": [{"member": "AlN", "r²SCAN+rVV10": 1.59, "r²SCAN": 1.54, "PBEsol": 1.68, "LDA": 1.75, "HSE06": 1.61}, {"member": "Al0.75Sc0.25N", "r²SCAN+rVV10": 2.5, "r²SCAN": 2.42, "PBEsol": 2.68, "LDA": 2.82, "HSE06": 2.52}, {"member": "Al0.67Sc0.33N", "r²SCAN+rVV10": 2.61, "r²SCAN": 2.51, "PBEsol": 2.8, "LDA": 2.95, "HSE06": 2.63}], "agreement": {"margin": 0.015, "all methods": {"on_each_member's_sign": {"agree": 3, "disagree": 0}, "on_each_pair's_order": {"agree": 3, "disagree": 0}}, "r²SCAN against r²SCAN+rVV10": {"on_each_member's_sign": {"agree": 3, "disagree": 0}, "on_each_pair's_order": {"agree": 3, "disagree": 0}, "mean_difference": -0.0767, "mean_absolute_difference_as_percent_of_the_mean_size": 3.4, "mean_absolute_difference_in_changes_between_members_as_percent_of_their_mean_size": 4.9}, "PBEsol against r²SCAN+rVV10": {"on_each_member's_sign": {"agree": 3, "disagree": 0}, "on_each_pair's_order": {"agree": 3, "disagree": 0}, "mean_difference": 0.153, "mean_absolute_difference_as_percent_of_the_mean_size": 6.9, "mean_absolute_difference_in_changes_between_members_as_percent_of_their_mean_size": 9.8}, "LDA against r²SCAN+rVV10": {"on_each_member's_sign": {"agree": 3, "disagree": 0}, "on_each_pair's_order": {"agree": 3, "disagree": 0}, "mean_difference": 0.273, "mean_absolute_difference_as_percent_of_the_mean_size": 12.2, "mean_absolute_difference_in_changes_between_members_as_percent_of_their_mean_size": 17.6}, "HSE06 against r²SCAN+rVV10": {"on_each_member's_sign": {"agree": 3, "disagree": 0}, "on_each_pair's_order": {"agree": 3, "disagree": 0}, "mean_difference": 0.02, "mean_absolute_difference_as_percent_of_the_mean_size": 0.9, "mean_absolute_difference_in_changes_between_members_as_percent_of_their_mean_size": 0.0}}}, {"quantity": "the wurtzite phase's d33 with its plane clamped, in pm/V", "methods_and_checks": ["DFT, for one domain at 0 K, from structures that the learned potential PET-MAD proposed. Each functional has its own relaxations. Against measurements, the constants d of stress-free cells in r²SCAN+rVV10 had errors of −22 to +28% (9 values) in AlN and its alloys."], "members": [{"member": "AlN", "r²SCAN+rVV10": 4.36, "r²SCAN": 4.22, "PBEsol": 5.01, "LDA": 4.98, "HSE06": 4.46}, {"member": "Al0.75Sc0.25N", "r²SCAN+rVV10": 10.58, "r²SCAN": 10.13, "PBEsol": 12.73, "LDA": 13.03, "HSE06": 10.8}, {"member": "Al0.67Sc0.33N", "r²SCAN+rVV10": 12.36, "r²SCAN": 11.75, "PBEsol": 15.02, "LDA": 15.49, "HSE06": 12.63}], "agreement": {"margin": 0.05, "all methods": {"on_each_member's_sign": {"agree": 3, "disagree": 0}, "on_each_pair's_order": {"agree": 3, "disagree": 0}}, "r²SCAN against r²SCAN+rVV10": {"on_each_member's_sign": {"agree": 3, "disagree": 0}, "on_each_pair's_order": {"agree": 3, "disagree": 0}, "mean_difference": -0.4, "mean_absolute_difference_as_percent_of_the_mean_size": 4.4, "mean_absolute_difference_in_changes_between_members_as_percent_of_their_mean_size": 5.9}, "PBEsol against r²SCAN+rVV10": {"on_each_member's_sign": {"agree": 3, "disagree": 0}, "on_each_pair's_order": {"agree": 3, "disagree": 0}, "mean_difference": 1.82, "mean_absolute_difference_as_percent_of_the_mean_size": 20.0, "mean_absolute_difference_in_changes_between_members_as_percent_of_their_mean_size": 25.1}, "LDA against r²SCAN+rVV10": {"on_each_member's_sign": {"agree": 3, "disagree": 0}, "on_each_pair's_order": {"agree": 3, "disagree": 0}, "mean_difference": 2.07, "mean_absolute_difference_as_percent_of_the_mean_size": 22.7, "mean_absolute_difference_in_changes_between_members_as_percent_of_their_mean_size": 31.4}, "HSE06 against r²SCAN+rVV10": {"on_each_member's_sign": {"agree": 3, "disagree": 0}, "on_each_pair's_order": {"agree": 3, "disagree": 0}, "mean_difference": 0.197, "mean_absolute_difference_as_percent_of_the_mean_size": 2.2, "mean_absolute_difference_in_changes_between_members_as_percent_of_their_mean_size": 2.1}}}, {"quantity": "the wurtzite phase's thickness coupling kt², in %", "methods_and_checks": ["DFT, for one domain at 0 K, from structures that the learned potential PET-MAD proposed. Each functional has its own relaxations. Against measurements, the coupling of stress-free cells in r²SCAN+rVV10 had errors of −4 to +94% (7 values) in AlN and its alloys."], "members": [{"member": "AlN", "r²SCAN+rVV10": 7.6, "r²SCAN": 7.1, "PBEsol": 8.5, "LDA": 8.9, "HSE06": 7.8}, {"member": "Al0.75Sc0.25N", "r²SCAN+rVV10": 17.5, "r²SCAN": 16.4, "PBEsol": 20.2, "LDA": 21.7, "HSE06": 18.0}, {"member": "Al0.67Sc0.33N", "r²SCAN+rVV10": 20.5, "r²SCAN": 19.1, "PBEsol": 23.8, "LDA": 25.5, "HSE06": 21.2}], "agreement": {"margin": 0.15, "all methods": {"on_each_member's_sign": {"agree": 3, "disagree": 0}, "on_each_pair's_order": {"agree": 3, "disagree": 0}}, "r²SCAN against r²SCAN+rVV10": {"on_each_member's_sign": {"agree": 3, "disagree": 0}, "on_each_pair's_order": {"agree": 3, "disagree": 0}, "mean_difference": -1.0, "mean_absolute_difference_as_percent_of_the_mean_size": 6.6, "mean_absolute_difference_in_changes_between_members_as_percent_of_their_mean_size": 7.0}, "PBEsol against r²SCAN+rVV10": {"on_each_member's_sign": {"agree": 3, "disagree": 0}, "on_each_pair's_order": {"agree": 3, "disagree": 0}, "mean_difference": 2.3, "mean_absolute_difference_as_percent_of_the_mean_size": 15.1, "mean_absolute_difference_in_changes_between_members_as_percent_of_their_mean_size": 18.6}, "LDA against r²SCAN+rVV10": {"on_each_member's_sign": {"agree": 3, "disagree": 0}, "on_each_pair's_order": {"agree": 3, "disagree": 0}, "mean_difference": 3.5, "mean_absolute_difference_as_percent_of_the_mean_size": 23.0, "mean_absolute_difference_in_changes_between_members_as_percent_of_their_mean_size": 28.7}, "HSE06 against r²SCAN+rVV10": {"on_each_member's_sign": {"agree": 3, "disagree": 0}, "on_each_pair's_order": {"agree": 3, "disagree": 0}, "mean_difference": 0.467, "mean_absolute_difference_as_percent_of_the_mean_size": 3.1, "mean_absolute_difference_in_changes_between_members_as_percent_of_their_mean_size": 3.9}}}, {"quantity": "the wurtzite phase's C33, in GPa", "methods_and_checks": ["DFT, for one domain at 0 K, from structures that the learned potential PET-MAD proposed. Each functional has its own relaxations. Against measurements, the stiffness of stress-free cells in r²SCAN+rVV10 had errors of −16 to +14% (19 values) in AlN and its alloys."], "members": [{"member": "AlN", "r²SCAN+rVV10": 365.0, "r²SCAN": 365.0, "PBEsol": 335.0, "LDA": 351.0, "HSE06": 362.0}, {"member": "Al0.75Sc0.25N", "r²SCAN+rVV10": 236.0, "r²SCAN": 238.0, "PBEsol": 210.0, "LDA": 216.0, "HSE06": 233.0}, {"member": "Al0.67Sc0.33N", "r²SCAN+rVV10": 211.0, "r²SCAN": 214.0, "PBEsol": 186.0, "LDA": 191.0, "HSE06": 208.0}], "agreement": {"margin": 1.5, "all methods": {"on_each_member's_sign": {"agree": 3, "disagree": 0}, "on_each_pair's_order": {"agree": 3, "disagree": 0}}, "r²SCAN against r²SCAN+rVV10": {"on_each_member's_sign": {"agree": 3, "disagree": 0}, "on_each_pair's_order": {"agree": 3, "disagree": 0}, "mean_difference": 1.67, "mean_absolute_difference_as_percent_of_the_mean_size": 0.6, "mean_absolute_difference_in_changes_between_members_as_percent_of_their_mean_size": 1.9}, "PBEsol against r²SCAN+rVV10": {"on_each_member's_sign": {"agree": 3, "disagree": 0}, "on_each_pair's_order": {"agree": 3, "disagree": 0}, "mean_difference": -27.0, "mean_absolute_difference_as_percent_of_the_mean_size": 10.0, "mean_absolute_difference_in_changes_between_members_as_percent_of_their_mean_size": 3.2}, "LDA against r²SCAN+rVV10": {"on_each_member's_sign": {"agree": 3, "disagree": 0}, "on_each_pair's_order": {"agree": 3, "disagree": 0}, "mean_difference": -18.0, "mean_absolute_difference_as_percent_of_the_mean_size": 6.7, "mean_absolute_difference_in_changes_between_members_as_percent_of_their_mean_size": 3.9}, "HSE06 against r²SCAN+rVV10": {"on_each_member's_sign": {"agree": 3, "disagree": 0}, "on_each_pair's_order": {"agree": 3, "disagree": 0}, "mean_difference": -3.0, "mean_absolute_difference_as_percent_of_the_mean_size": 1.1, "mean_absolute_difference_in_changes_between_members_as_percent_of_their_mean_size": 0.0}}}]}